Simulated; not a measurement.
{"material": "amorphous Si₅₉Al₄₁ oxynitride with 47% N", "nominal_atomic_percent": {"Al": 16.71, "N": 27.84, "O": 31.4, "Si": 24.05}, "how_its_cells_were_made": "The learned potential PET-MAD-S 1.6 cooled 6 melts of about 101 atoms (starting temperature 3800 to 4300 K) at 85 to 94 K/ps, with its pressure corrected to DFT's, to 45% of their starting temperature, and then to 300 K in a few ps. VASP, in r²SCAN+rVV10 without spin, then relaxed each glass's atoms and volume at 0 K. Springs kept the hot anions from pairing. So fast a quench leaves more disorder than a real glass has, and the composition may really crystallise or unmix.", "cell": "Number 5 of 6. One cell's values scatter about the glass's.", "atoms_in_the_cell": {"Al": 17, "N": 27, "O": 31, "Si": 23}, "structure": {"method": "A learned potential's quench, last relaxed in r²SCAN+rVV10 by our DFT code.", "cubic_cell_side_angstrom": 10.647, "positions_angstrom": {"Al": [[4.66, 4.94, 1.76], [0.17, 2.42, 1.82], [10.55, 6.57, 10.65], [7.11, 7.02, 7.69], [4.16, 10.6, 9.16], [7.87, 5.02, 9.94], [9.28, 8.84, 1.44], [8.36, 1.05, 2.01], [10.36, 0.58, 7.54], [0.93, 3.21, 7.84], [2.92, 5.72, 3.62], [5.66, 8.89, 5.53], [2.79, 2.59, 2.53], [1.66, 9.25, 6.28], [2.31, 4.62, 0.36], [6.55, 9.54, 0.58], [1.38, 0.97, 4.77]], "N": [[1.25, 0.2, 0.19], [2.81, 9.58, 2.11], [4.31, 8.74, 4.28], [3.45, 8.83, 9.15], [5.63, 3.76, 2.9], [5.49, 8.98, 1.93], [2.9, 4.52, 2.21], [0.6, 1.88, 9.13], [8.42, 5.96, 6.64], [8.8, 8.66, 4.78], [1.73, 6.48, 10.53], [8.41, 3.4, 5.45], [8.55, 8.21, 7.78], [3.42, 1.61, 9.47], [3.74, 4.59, 4.93], [1.69, 2.83, 0.9], [4.25, 1.32, 2.2], [2.6, 2.89, 7.01], [9.56, 10.45, 9.07], [3.81, 6.41, 8.57], [8.63, 0.95, 3.83], [6.59, 10.49, 5.48], [6.55, 5.9, 9.11], [8.52, 5.74, 3.77], [4.85, 6.23, 3.07], [9.55, 3.33, 2.79], [5.66, 7.89, 7.02]], "O": [[10.23, 5.69, 1.48], [4.42, 5.0, 0.06], [7.23, 8.89, 9.83], [0.3, 8.26, 6.59], [0.08, 9.36, 2.16], [7.09, 1.82, 7.3], [8.39, 3.92, 8.31], [4.85, 3.83, 8.44], [8.1, 10.13, 1.28], [9.65, 1.49, 0.8], [1.81, 9.8, 4.56], [6.87, 1.76, 1.51], [7.91, 4.73, 1.0], [2.13, 7.26, 3.65], [0.2, 4.72, 7.4], [2.71, 2.17, 4.37], [4.94, 2.17, 5.77], [4.99, 0.22, 7.63], [9.8, 2.18, 7.22], [8.28, 7.7, 2.19], [3.05, 8.36, 6.62], [6.6, 7.78, 4.21], [9.68, 8.17, 10.47], [1.21, 0.29, 6.6], [2.28, 3.97, 9.27], [5.02, 10.47, 0.11], [9.27, 10.38, 6.32], [1.12, 1.06, 2.75], [9.46, 5.79, 9.39], [6.37, 5.12, 5.29], [0.14, 2.16, 4.9]], "Si": [[2.85, 7.32, 9.65], [9.35, 2.48, 4.3], [8.33, 2.79, 7.07], [3.5, 3.02, 5.59], [2.76, 8.76, 3.67], [4.99, 5.32, 9.14], [4.33, 10.26, 1.66], [4.14, 7.89, 7.7], [9.42, 5.24, 7.79], [10.41, 0.76, 10.11], [8.17, 7.44, 3.76], [8.0, 5.04, 5.27], [5.62, 2.24, 2.32], [8.73, 8.98, 9.23], [8.22, 10.37, 4.97], [1.31, 10.31, 1.78], [5.28, 7.89, 3.2], [9.01, 4.91, 2.25], [5.24, 4.87, 4.2], [3.43, 3.03, 8.49], [1.93, 1.71, 10.24], [9.41, 8.62, 6.4], [5.86, 1.02, 6.53]]}}, "density": {"method": "The volume that VASP's r²SCAN+rVV10 gave after the learned potential's quench.", "known_error": "It was 4% from the measured density (root mean square) in 45 oxide glasses and dense films.", "g_per_cm3": 2.72}, "thermal_conductivity": {"method": "Calculated by the harmonic theory of Allen and Feldman, in r²SCAN+rVV10 without spin, by our plane-wave PAW DFT code. That relaxed the cell's atoms again at its volume, to 0.003 eV/Å, and found its force constants by perturbation theory, at 500 eV and Γ. They were interpolated to 4×4×4 wavevectors, with the long-ranged forces of the Born charges. A mode's diffusivity sums its couplings to the others by the heat flux, and we gave that sum's delta function a Gaussian's standard deviation of 1.7 meV, which is four spacings of the lower half of the modes. The modes have Bose–Einstein statistics, and the structure is frozen at every temperature. Anharmonicity, the long free paths of sound waves, any electrons' heat and a film's interfaces are left out.", "known_error": "It usually reads low, and it failed its check on films. For about 55 bulk oxide glasses at room temperature, it gave a median 0.8 of the measured value, and 0.65 to 1.1 for eight in ten. About a quarter of those were measured as diffusivities, which we multiplied by our own heat capacities. For 19 oxide and nitride films the median was 0.8 too, but that range was 0.5 to 1.6, and it predicted the changes between one laboratory's films no better than assuming none. In–Zn and In–Ga–Zn oxides read 0.45 to 0.75, and no oxide of Hf or Zr could be checked. Other temperatures are nearly unchecked, and the cold values can be much lower still, as Si₃N₄'s was at 100 K.", "at_300_k_w_per_m_k": 1.21, "along_x_y_and_z_at_300_k_w_per_m_k": [1.17, 1.2, 1.25], "by_temperature_w_per_m_k": {"100 K": 0.485, "150 K": 0.751, "200 K": 0.95, "250 K": 1.1, "300 K": 1.21, "400 K": 1.35, "500 K": 1.44, "600 K": 1.5}}, "dielectric_response": {"method": "Perturbation theory in r²SCAN+rVV10 by our DFT code, on a shifted 2×2×2 mesh, with the ions' part from the harmonic modes at Γ. One soft mode can dominate that part in a cell.", "known_error": "These weren't themselves checked against measurements. In 356 oxide cells both constants were a median 2% above those of a method in VASP, whose static constant erred by about 25% against measured oxides. That one was 1.6 to 1.8 times too high for five of nine films with much La or Zr, and only 0.4 to 0.6 of the four highest measured constants, those of Nb₂O₅, SrTa₂O₆, LaLuO₃ and a bismuth borate.", "electronic_dielectric_constant": 3.1, "static_dielectric_constant": 7.62, "mean_born_charges_e": {"Al": 2.76, "N": -2.18, "O": -1.89, "Si": 3.07}}, "run_times": ["r²SCAN+rVV10 relaxation, perturbation theory with a field and Allen–Feldman sums in our DFT code (98 atoms): 335 s on 16 vCPUs (AMD EPYC)."]}